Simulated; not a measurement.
{"formula": "KHgCl3", "space_group": "C2/m", "property": "refractive index and optical absorption", "method": {"name": "r²SCAN+rVV10 by independent particles, moved to HSE06's gap, without excitons, local fields, phonons or spin–orbit coupling", "program": "dft", "known_error": "In our tests on 54 crystals with direct gaps over 1.2 eV, it missed the refractive index measured below the gap by 3% on average, while Abbe numbers were about a quarter too high, and absorption near the edge was often only half the measured."}, "notes": ["If p, d or f levels of Hg form a band edge, spin–orbit coupling mixes them, which can shrink the spread between polarisations.", "The onsets share the error of HSE06's gap. In our tests on 150 semiconductors to which it gave 1 to 4 eV, HSE06 missed the measured gap by 0.3 eV on average, and was up to about 1 eV too narrow in ionic ones.", "The remaining notes are on the crystal's structure and ground state.", "The gap of a halide in r²SCAN+rVV10 is typically 25 to 35% too narrow, by our tests."], "caution": "The crystal's structure or ground state is in some doubt; see the notes after the results.", "values": {"refractive_index_at_long_wavelengths": 1.79, "electronic_permittivity": 3.2, "refractive_index_at_589_nm": 1.83, "refractive_index_at_589_nm_by_polarisation": {"at 30° from c": 1.75, "along b": 1.82, "at 28° from a": 1.92}, "birefringence_at_long_wavelengths": 0.146, "birefringence_at_589_nm": 0.164, "abbe_number": 25, "onset_of_direct_absorption_at_1_per_μm_eV": 4.0, "onset_above_band_gap_eV": 0.04, "onset_of_direct_absorption_at_10_per_μm_eV": 4.52, "direct_absorption_at_589_nm_per_μm": 0, "efficiency_of_an_ideal_solar_cell_0.5_μm_thick_by_direct_absorption_percent": 0.0}, "structure": {"cell": {"a": 13.366, "b": 9.768, "c": 4.328, "beta": 92.7}, "sites": [["K", "4i", 0.2293, 0, 0.2248], ["Hg", "4g", 0, 0.2961, 0], ["Cl", "4i", 0.394, 0, 0.7447], ["Cl", "8j", 0.1352, 0.1996, 0.7135]], "relaxed_in": "r²SCAN+rVV10", "starting_structure": "a calculated one from the Alexandria database"}, "ground_state": {"method": "r²SCAN+rVV10", "program": "dft", "energy_above_hull_meV_per_atom": 37, "magnetic_order": "none"}, "notes_on_the_results": {"notes": ["Every transition is moved up by 0.90 eV, which makes the least direct gap 3.96 eV, as in HSE06. That is also its band gap.", "The transition across r²SCAN+rVV10's least direct gap, at Γ, is allowed: its Kane energy 2|p|²/m is 1.38 eV, as a mean over polarisations.", "Some polarisation reaches 1 per μm at 3.96 eV, and at 4.37 eV all of them do, a spread of 0.41 eV. The first polarisation lies along b and the last at 22° from a, 90° apart.", "Up to 11 eV, the mean ε₂, smoothed by 0.1 eV, has peaks of 2.9 at 5.4 eV, 2.4 at 6.7 eV and 4.3 at 10.2 eV.", "The remaining notes are on the crystal's structure and ground state.", "The crystal lies 37 meV per atom above another structure of this formula, one built by analogy with a form of KCdCl₃, in space group Pnma."]}, "run_times": {"this_property": ["HSE06 single point with band energies (10 atoms, 24 k-points, bands at 3 k-points): 18 s on 16 vCPUs (Intel Xeon).", "r²SCAN+rVV10 single point with independent-particle optics (10 atoms, 75 k-points, 101 bands, k·p interpolation between the k-points): 77 s on 4 vCPUs (Intel Xeon).", "r²SCAN+rVV10 single point with independent-particle optics (10 atoms, 75 k-points, 1 k-point for the optics, 22 empty bands): 17 s on 4 vCPUs (AMD EPYC).", "Together these used 11 vCPU-minutes."]}}